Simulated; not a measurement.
{"material": "amorphous Hf₆₁La₂₃Si₁₆ oxide", "family": "amorphous high-κ oxides", "design": {"base": "Hf", "second": "Si", "second_percent": 16, "third": "La", "third_percent": 23, "fourth": null, "fourth_percent": 0, "nitrogen": 0}, "nominal_atomic_percent": {"Hf": 21.14, "La": 7.97, "O": 65.34, "Si": 5.55}, "method": "One cell of this glass, which learned potentials quenched from the melt and DFT then relaxed. One cell's values scatter about the glass's. Springs kept the hot anions from pairing. So fast a quench leaves more disorder than a real glass has, and the composition may really crystallise or unmix. VASP then calculated the cells in r²SCAN+rVV10 at one k-point, without spin. A cell counts as relaxed if no force is over 0.15 eV/Å. A learned potential proposes how the ions follow a strain or a field, and directions in which it slides are pinned. That can leave one cell's modulus a fifth too high. The moduli are Voigt's averages, an upper bound. Neighbours are counted within 1.32 times the cation's usual distance to its three nearest anions, and their means are over the cations. The mean bond length averages each kind of bond's median. The formation energy is from the elements' crystals and molecules, whose runs had their own cutoff and k-meshes, with no correction. The electrons' responses are plain r²SCAN's. The spectrum is of independent electrons on a finer mesh, with the empty bands raised by HSE06's shift. Tauc's line is fitted where α is 30,000 to 200,000 per cm, and no gap is given where it ends well below the cells' lowest transitions. The index is at 633 nm, from ε∞ in a finite field, with that spectrum's dispersion.", "check_against_measurements": {"summary": "Against measurements on dense films and bulk glasses of oxides and oxynitrides, this method's mean error, and its root-mean-square error in a change, were: density 1% low and 5% (45 cases); Young's modulus 18% low and 21% (29 cases); index 1% high and 3% (34 cases); dielectric constant κ 3% low and 37% (76 cases); Tauc gap 13% low and 23% (31 cases, and 1 with no value). Over amorphous materials of all sorts, they were 1% high and 2% for 50 bond lengths, and 1% high and 13% for 53 coordination numbers. No formation energy or thermal conductivity was compared.", "properties": {"density": {"bar": "met", "least_change_taken_as_resolved": "12%"}, "Young's modulus": {"bar": "missed, with an error in a change of 21% (23% among films), against a bar of 11% and 64% for predicting no change", "least_change_taken_as_resolved": "26%"}, "refractive index": {"bar": "missed, with an error in a change of 4.1% among films, against a bar of 3.5% and 19% for predicting no change", "least_change_taken_as_resolved": "7%"}, "dielectric constant κ": {"bar": "missed, with an error in a change of 37% (45% among films), against a bar of 15% and 90% for predicting no change", "least_change_taken_as_resolved": "57%"}, "Tauc gap": {"bar": "missed, with an error in a change of 23%, against a bar of 9% and 39% for predicting no change", "least_change_taken_as_resolved": "26%"}, "mean bond length": {"bar": "missed, with an error in a change of 2.7% among films, against a bar of 2% and 22% for predicting no change", "least_change_taken_as_resolved": "4%"}, "mean coordination number": {"bar": "missed, with an error in a change of 13% (15% among films), against a bar of 10% and 69% for predicting no change", "least_change_taken_as_resolved": "17%"}}}, "atoms_in_the_cell": {"Hf": 21, "La": 8, "O": 64, "Si": 5}, "density_g_per_cm3": 7.488, "youngs_modulus_gpa": 111.091, "mean_coordination": 6.029, "mean_bond_length_angstrom": 2.149, "formation_energy_ev_per_atom": -3.643, "static_dielectric_constant": 16.787, "refractive_index": 1.979, "tauc_gap_ev": 5.874, "bulk_modulus_gpa": 104.866, "shear_modulus_gpa": 41.97, "electronic_dielectric_constant": 3.817, "hse06_gap_between_levels_at_gamma_ev": 5.863, "failures": [], "structure_from_the_learned_potential": {"cubic_cell_side_angstrom": 11.016, "positions_angstrom": {"Hf": [[1.263, 4.245, 4.277], [8.785, 8.797, 5.63], [0.589, 6.42, 6.195], [5.411, 8.857, 4.144], [4.889, 5.402, 2.447], [2.231, 5.281, 0.686], [9.107, 0.833, 0.581], [0.54, 2.425, 1.794], [5.256, 2.224, 4.425], [9.94, 5.759, 9.537], [0.972, 2.763, 9.467], [5.798, 0.09, 9.986], [3.25, 8.29, 6.81], [1.006, 10.824, 10.983], [7.596, 0.649, 6.836], [10.26, 6.232, 2.439], [3.919, 2.216, 0.841], [7.095, 6.184, 4.699], [9.536, 3.665, 7.023], [2.298, 7.401, 3.172], [7.053, 3.037, 9.49]], "La": [[6.606, 7.645, 7.996], [8.463, 8.531, 0.142], [8.412, 3.153, 3.758], [2.562, 0.171, 3.725], [3.455, 0.934, 7.676], [3.386, 5.13, 7.997], [3.74, 8.253, 10.551], [0.256, 9.305, 8.251]], "O": [[5.67, 5.9, 6.354], [0.491, 6.358, 4.062], [5.834, 10.672, 3.459], [0.53, 4.775, 10.21], [8.135, 7.001, 6.264], [7.605, 4.293, 5.998], [7.472, 9.563, 6.883], [6.922, 1.454, 5.217], [4.195, 4.231, 0.973], [8.623, 5.61, 3.5], [4.968, 3.349, 6.128], [5.319, 6.855, 3.84], [2.012, 3.178, 0.5], [3.633, 8.993, 3.228], [10.796, 10.861, 1.863], [5.193, 2.192, 10.208], [9.847, 7.754, 9.413], [9.633, 10.668, 6.72], [9.761, 8.329, 2.343], [9.104, 5.955, 0.68], [10.99, 2.685, 7.83], [7.743, 10.635, 1.539], [2.747, 3.046, 8.659], [2.347, 9.9, 7.286], [2.793, 5.191, 3.18], [8.77, 4.242, 9.023], [8.102, 2.287, 7.796], [7.697, 1.244, 10.296], [6.473, 6.25, 1.4], [3.972, 0.988, 5.328], [1.329, 2.352, 3.612], [4.982, 8.936, 6.022], [9.532, 1.787, 5.43], [5.243, 0.355, 1.007], [1.967, 4.823, 6.058], [3.592, 6.867, 1.547], [10.845, 1.774, 10.939], [7.465, 6.481, 9.97], [7.432, 8.252, 4.174], [6.522, 9.214, 10.043], [10.407, 5.523, 7.584], [5.949, 4.271, 8.297], [1.684, 7.175, 7.713], [2.988, 6.018, 10.102], [0.934, 0.378, 5.425], [3.998, 10.514, 9.618], [9.546, 2.159, 2.051], [7.263, 4.018, 0.207], [0.16, 4.339, 2.322], [1.064, 9.11, 3.264], [1.594, 9.067, 10.443], [9.966, 10.334, 10.506], [6.729, 1.896, 2.608], [2.467, 7.413, 5.215], [10.472, 4.274, 5.262], [9.818, 10.269, 4.243], [2.216, 0.829, 1.245], [6.043, 4.299, 3.758], [5.979, 0.647, 8.023], [1.011, 6.751, 1.499], [4.34, 7.522, 8.349], [4.036, 2.116, 2.818], [10.603, 8.188, 6.216], [1.427, 0.706, 9.266]], "Si": [[10.387, 0.414, 5.461], [7.471, 5.596, 0.327], [10.603, 9.611, 2.905], [6.412, 0.386, 2.157], [6.101, 4.359, 6.678]]}}, "structure_relaxed_by_dft": {"cubic_cell_side_angstrom": 11.013, "positions_angstrom": {"Hf": [[1.243, 4.253, 4.27], [8.768, 8.804, 5.637], [0.607, 6.454, 6.185], [5.401, 8.858, 4.138], [4.871, 5.383, 2.463], [2.223, 5.268, 0.696], [9.107, 0.84, 0.58], [0.534, 2.427, 1.799], [5.26, 2.195, 4.424], [9.949, 5.749, 9.51], [0.975, 2.748, 9.474], [5.823, 0.089, 9.996], [3.255, 8.292, 6.809], [1.008, 10.812, 10.996], [7.619, 0.662, 6.851], [10.252, 6.234, 2.437], [3.912, 2.209, 0.835], [7.087, 6.192, 4.684], [9.534, 3.686, 7.016], [2.293, 7.408, 3.161], [7.047, 3.033, 9.477]], "La": [[6.621, 7.623, 8.006], [8.476, 8.524, 0.131], [8.41, 3.157, 3.762], [2.563, 0.172, 3.714], [3.482, 0.942, 7.69], [3.387, 5.112, 7.98], [3.743, 8.221, 10.524], [0.264, 9.315, 8.25]], "O": [[5.668, 5.894, 6.325], [0.486, 6.354, 4.061], [5.818, 10.686, 3.468], [0.523, 4.755, 10.214], [8.139, 6.999, 6.255], [7.61, 4.285, 6.004], [7.48, 9.567, 6.92], [6.935, 1.452, 5.228], [4.184, 4.22, 0.978], [8.62, 5.61, 3.492], [4.956, 3.337, 6.116], [5.309, 6.859, 3.824], [2.013, 3.167, 0.499], [3.628, 8.995, 3.216], [10.787, 10.862, 1.866], [5.19, 2.195, 10.208], [9.812, 7.744, 9.367], [9.64, 10.666, 6.729], [9.751, 8.323, 2.358], [9.108, 5.963, 0.666], [10.972, 2.691, 7.847], [7.745, 10.625, 1.54], [2.75, 3.042, 8.661], [2.362, 9.91, 7.282], [2.781, 5.205, 3.176], [8.738, 4.282, 8.989], [8.125, 2.292, 7.812], [7.696, 1.244, 10.29], [6.472, 6.22, 1.431], [3.971, 0.968, 5.331], [1.333, 2.36, 3.609], [4.988, 8.933, 6.02], [9.518, 1.786, 5.45], [5.252, 0.36, 1.007], [1.963, 4.834, 6.047], [3.595, 6.856, 1.54], [10.842, 1.773, 10.944], [7.416, 6.485, 9.985], [7.414, 8.26, 4.184], [6.531, 9.207, 10.045], [10.436, 5.52, 7.564], [5.938, 4.268, 8.283], [1.689, 7.199, 7.716], [2.974, 5.993, 10.092], [0.929, 0.37, 5.406], [4.012, 10.518, 9.63], [9.544, 2.148, 2.06], [7.283, 4.007, 0.2], [0.166, 4.348, 2.304], [1.056, 9.111, 3.272], [1.6, 9.06, 10.436], [9.974, 10.33, 10.503], [6.731, 1.898, 2.615], [2.452, 7.43, 5.211], [10.45, 4.26, 5.236], [9.796, 10.272, 4.246], [2.221, 0.82, 1.254], [6.041, 4.294, 3.77], [5.998, 0.685, 8.042], [1.015, 6.753, 1.506], [4.348, 7.497, 8.336], [4.041, 2.115, 2.817], [10.591, 8.194, 6.2], [1.429, 0.7, 9.277]], "Si": [[10.379, 0.416, 5.459], [7.469, 5.59, 0.337], [10.591, 9.615, 2.911], [6.418, 0.386, 2.16], [6.094, 4.35, 6.662]]}}, "run_times": ["melt and quench on the learned potential PET-MAD-S 1.6 (with VASP's single points, to correct its pressure), 6 runs (98 to 101 atoms): 7,805 to 11,531 s each on 4 vCPUs (AMD EPYC).", "r²SCAN+rVV10 relaxation in VASP, 6 runs (98 to 101 atoms): 400 to 1,112 s each on 16 vCPUs (AMD EPYC, Intel Xeon).", "r²SCAN response to a field in VASP, 4 runs (98 to 101 atoms): 1,724 to 3,874 s each on 16 vCPUs (AMD EPYC, Intel Xeon).", "r²SCAN+rVV10 force constants in VASP, 4 runs (98 to 101 atoms): 1,239 to 2,567 s each on 16 vCPUs (AMD EPYC, Intel Xeon).", "r²SCAN+rVV10 elastic constants in VASP, 6 runs (98 to 101 atoms): 1,109 to 2,862 s each on 16 vCPUs (AMD EPYC, Intel Xeon).", "HSE06 levels in VASP, 4 runs (98 to 101 atoms): 361 to 648 s each on 16 vCPUs (AMD EPYC).", "r²SCAN optical spectrum in VASP, 4 runs (98 to 101 atoms): 845 to 1,462 s each on 16 vCPUs (AMD EPYC, Intel Xeon)."]}